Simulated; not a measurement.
{"formula": "SbF5", "space_group": "C2/c", "property": "surface energy and band edges", "of": {"face": "(1 0 0)", "termination": "F, with F at 0.87 Å and SbF at 1.67 Å beneath it as cut"}, "method": {"name": "r²SCAN+rVV10 on a slab, with HSE06 for the band edges that are marked so", "program": "dft", "known_error": "In our tests on ten faces, ionisation energies were on average 0.4 eV off in HSE06 and 0.8 in r²SCAN, and up to 1.1 and 1.7 too low (MgO), and seven faces' affinities 0.3 and 0.4 eV off on average, and up to 0.9 and 1.2; the surface energy is untested."}, "notes": ["Layers, chains or molecules can stay where the learned potential left them, with forces under the limit, so the outer atoms' moves are unsure.", "The cut breaks no bond between nearest neighbours.", "The slab is bare and stoichiometric. A learned potential (PET-OMat) chose its cut and starting positions, from which r²SCAN+rVV10 relaxed it, with its middle held. A reconstruction may have been missed.", "The values leave out spin–orbit coupling.", "The remaining notes are on the crystal's structure and ground state.", "The gap of a halide in r²SCAN+rVV10 is typically 25 to 35% too narrow, by our tests."], "caution": "The crystal's structure or ground state is in some doubt; see the notes after the results.", "structure": {"cell": {"a": 9.496, "b": 4.891, "c": 7.557, "beta": 113.87}, "sites": [["Sb", "4a", 0, 0, 0], ["F", "4e", 0, 0.1543, 0.25], ["F", "8f", 0.0925, 0.314, 0.959], ["F", "8f", 0.1924, 0.1523, 0.6382]], "relaxed_in": "r²SCAN+rVV10", "starting_structure": "a calculated one from the Alexandria database", "slab": {"atoms": 60, "thickness_A": 21.7, "surface_cell": {"a": 4.89, "b": 7.56, "gamma": 90.0}}}, "values": {"surface_energy_J_per_m2": 0.14, "ionisation_energy_eV": 11.01, "electron_affinity_eV": 6.22, "ionisation_energy_hse06_eV": 12.24, "electron_affinity_hse06_eV": 5.93, "gap_at_face_eV": 4.79, "tensile_surface_stress_averaged_over_directions_N_per_m": 0.0, "outer_atoms_move_out_from_slab_middle_A": {"F": 0.0}}, "ground_state": {"method": "r²SCAN+rVV10", "program": "dft", "energy_above_hull_meV_per_atom": 0, "magnetic_order": "none"}, "notes_on_the_results": {"notes": ["The remaining notes are on the crystal's structure and ground state.", "The crystal's relaxation moved far from the starting structure."]}, "run_times": {"this_property": ["The learned potential PET-OMat, first guess at the structure, which DFT may not use (12 atoms): 9 s on 4 vCPUs (Intel Xeon).", "The learned potential PET-OMat, screening and relaxations of candidate slabs, 3 runs (at most 128 atoms): from 51 s (1 face) to 9.6 min (18 faces) on 16 vCPUs (AMD EPYC), summing to 12 min.", "r²SCAN+rVV10 relaxation in a fixed cell, 6 runs (cell with vacuum): from 11 s (36 atoms, 12 k-points, 4 steps) to 1.7 min (132 atoms, 6 k-points, 4 steps) on 16 vCPUs (Intel Xeon), summing to 4.2 min.", "r²SCAN+rVV10 single point, 8 runs (cell with vacuum): from 7 s (36 atoms, 6 k-points) to 74 s (132 atoms, 6 k-points) on 16 vCPUs (Intel Xeon), summing to 4.1 min.", "r²SCAN+rVV10 single point, 4 runs: from 9 s (12 atoms, 72 k-points) to 22 s (36 atoms, 6 k-points, cell with vacuum) on 4 vCPUs (Intel Xeon), summing to 53 s.", "r²SCAN+rVV10 single point with band energies, 3 runs (cell with vacuum): from 56 s (60 atoms, 15 k-points, bands at 22 k-points) to 2.2 min (132 atoms, 6 k-points, bands at 17 k-points) on 16 vCPUs (Intel Xeon), summing to 4.3 min.", "r²SCAN+rVV10 single point with band energies, 2 runs (12 atoms, bands at 1 k-point): 6 s (30 k-points) and 7 s (60 k-points) on 4 vCPUs (Intel Xeon).", "HSE06 single point with band energies (12 atoms, 30 k-points, bands at 1 k-point): 12 s on 16 vCPUs (AMD EPYC).", "HSE06 single point, 3 runs (cell with vacuum): from 41 s (36 atoms, 6 k-points) to 95 s (84 atoms, 2 k-points) on 16 vCPUs (Intel Xeon), summing to 3.0 min.", "Together these used 7.5 vCPU-hours.", "These runs were for 3 cuts of its faces together."]}}